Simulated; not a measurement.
{"formula": "C10H8O4", "space_group": "C2/c", "property": "spin–orbit splittings at the band edges", "method": {"name": "r²SCAN with spin–orbit coupling", "program": "dft", "known_error": "In our tests on 11 semiconductors with no atom heavier than tellurium, r²SCAN's split-off energies were typically 5% under the measured ones (in Carrier and Wei, arXiv:cond-mat/0403409), while its gaps are usually too narrow, and its spin splittings have had only one test against measurement (Sakano et al., arXiv:1205.3005)."}, "notes": ["The bands, and so the gap, were made self-consistent with spin–orbit coupling, with no atom moved.", "The crystal has an inversion, which with time reversal keeps every level twofold, so no band's spins are split.", "Coordinates of k are in the reciprocal axes of the conventional cell.", "The remaining notes are on the crystal's structure and ground state.", "In a crystal of molecules, the gap in r²SCAN+rVV10 was typically 35 to 45% narrower than by G₀W₀ in our tests."], "caution": "The crystal's structure or ground state is in some doubt; see the notes after the results.", "values": {"r²SCAN_gap_without_the_coupling_eV": 4.58, "r²SCAN_gap_with_the_coupling_eV": 4.58, "valence_top_at": "Γ", "conduction_bottom_at": "near k = (0.42, 0.03, −0.56)", "valence_spin_splitting_meV": 0, "valence_spin_splitting_coefficient_α_eV_Å": 0, "conduction_spin_splitting_meV": 0, "conduction_spin_splitting_coefficient_α_eV_Å": 0}, "structure": {"cell": {"a": 11.624, "b": 8.222, "c": 9.711, "beta": 126.38}, "sites": [["C", "8f", 0.0147, 0.1662, 0.337], ["C", "8f", 0.062, 0.3139, 0.1551], ["C", "8f", 0.0831, 0.4212, 0.2981], ["C", "8f", 0.1001, 0.3111, 0.4381], ["C", "8f", 0.1425, 0.2944, 0.0854], ["H", "8f", 0.0193, 0.0553, 0.3997], ["H", "8f", 0.1414, 0.4652, 0.831], ["H", "8f", 0.1814, 0.3118, 0.5748], ["H", "8f", 0.1792, 0.1634, 0.8757], ["O", "8f", 0.0966, 0.2128, 0.9554], ["O", "8f", 0.2316, 0.1334, 0.8257]], "relaxed_in": "r²SCAN+rVV10", "starting_structure": "a measured one from the Crystallography Open Database"}, "ground_state": {"method": "r²SCAN+rVV10", "program": "dft", "energy_above_hull_meV_per_atom": 331, "magnetic_order": "none"}, "notes_on_the_results": {"notes": ["Without the coupling, neither edge is a threefold level that lies clear of the other bands, so no split-off energy is given.", "The remaining notes are on the crystal's structure and ground state.", "Its volume ends 8% smaller than in the measured structure from which it began. The calculation leaves out thermal and zero-point expansion.", "Another structure of this formula, one from the Materials Project in space group P-1, whose strongest bonds, judged by their lengths, form chains, lies 108 meV per atom below the crystal."]}, "run_times": {"this_property": ["r²SCAN single point, 2 runs (44 atoms): 6 s (36 k-points) and 12 s (120 k-points) on 16 vCPUs (Intel Xeon).", "r²SCAN single point with band energies, 3 runs (44 atoms, 36 k-points): from 12 s (bands at 54 k-points) to 18 s (bands at 77 k-points) on 16 vCPUs (Intel Xeon), summing to 46 s.", "r²SCAN+SOC single point with band energies (44 atoms, 36 k-points, with a search for the band edges over many further k-points): 35 s on 16 vCPUs (Intel Xeon).", "Together these used 26 vCPU-minutes."]}}